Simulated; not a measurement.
{"material": "amorphous Zr₆₉Al₁₈Ti₁₃ oxide", "family": "optical oxide films and glasses", "design": {"base": "Zr", "second": "Ti", "second_percent": 13, "third": "Al", "third_percent": 18, "fourth": null, "fourth_percent": 0}, "nominal_atomic_percent": {"Al": 6.19, "O": 65.64, "Ti": 4.47, "Zr": 23.71}, "method": "One cell of this glass, which learned potentials quenched from the melt and DFT then relaxed. One cell's values scatter about the glass's. Springs kept the hot anions from pairing. So fast a quench leaves more disorder than a real glass has, and the composition may really crystallise or unmix. VASP then calculated the cells in r²SCAN+rVV10 at one k-point, without spin. A cell counts as relaxed if no force is over 0.15 eV/Å. A learned potential proposes how the ions follow a strain or a field, and directions in which it slides are pinned. That can leave one cell's modulus a fifth too high. The moduli are Voigt's averages, an upper bound. Neighbours are counted within 1.32 times the cation's usual distance to its three nearest anions, and their means are over the cations. The mean bond length averages each kind of bond's median. The formation energy is from the elements' crystals and molecules, whose runs had their own cutoff and k-meshes, with no correction. The electrons' responses are plain r²SCAN's. The spectrum is of independent electrons on a finer mesh, with the empty bands raised by HSE06's shift. Tauc's line is fitted where α is 30,000 to 200,000 per cm, and no gap is given where it ends well below the cells' lowest transitions. The index is at 633 nm, from ε∞ in a finite field, with that spectrum's dispersion.", "check_against_measurements": {"summary": "Against measurements on dense films and bulk glasses of oxides and oxynitrides, this method's mean error, and its root-mean-square error in a change, were: density 1% low and 5% (45 cases); Young's modulus 18% low and 21% (29 cases); index 1% high and 3% (34 cases); dielectric constant κ 3% low and 37% (76 cases); Tauc gap 13% low and 23% (31 cases, and 1 with no value). Over amorphous materials of all sorts, they were 1% high and 2% for 50 bond lengths, and 1% high and 13% for 53 coordination numbers. No formation energy or thermal conductivity was compared.", "properties": {"density": {"bar": "met", "least_change_taken_as_resolved": "12%"}, "Young's modulus": {"bar": "missed, with an error in a change of 21% (23% among films), against a bar of 11% and 64% for predicting no change", "least_change_taken_as_resolved": "26%"}, "refractive index": {"bar": "missed, with an error in a change of 4.1% among films, against a bar of 3.5% and 19% for predicting no change", "least_change_taken_as_resolved": "7%"}, "dielectric constant κ": {"bar": "missed, with an error in a change of 37% (45% among films), against a bar of 15% and 90% for predicting no change", "least_change_taken_as_resolved": "57%"}, "Tauc gap": {"bar": "missed, with an error in a change of 23%, against a bar of 9% and 39% for predicting no change", "least_change_taken_as_resolved": "26%"}, "mean bond length": {"bar": "missed, with an error in a change of 2.7% among films, against a bar of 2% and 22% for predicting no change", "least_change_taken_as_resolved": "4%"}, "mean coordination number": {"bar": "missed, with an error in a change of 13% (15% among films), against a bar of 10% and 69% for predicting no change", "least_change_taken_as_resolved": "17%"}}}, "known_limit": "In the comparison with measurements, five of nine films with much La or Zr had a calculated κ of 1.6 to 1.8 times the measured one, though two of LaLuO₃ had a third too little. So a rise in κ that comes from adding either may not be real.", "atoms_in_the_cell": {"Al": 6, "O": 65, "Ti": 5, "Zr": 23}, "density_g_per_cm3": 5.167, "youngs_modulus_gpa": 160.55, "mean_coordination": 6.294, "mean_bond_length_angstrom": 2.084, "formation_energy_ev_per_atom": -3.546, "static_dielectric_constant": 22.619, "refractive_index": 2.193, "tauc_gap_ev": 4.461, "bulk_modulus_gpa": 144.805, "shear_modulus_gpa": 61.036, "electronic_dielectric_constant": 4.636, "hse06_gap_between_levels_at_gamma_ev": 4.66, "failures": [], "structure_from_the_learned_potential": {"cubic_cell_side_angstrom": 10.441, "positions_angstrom": {"Al": [[3.222, 3.224, 4.078], [0.56, 8.833, 2.566], [4.702, 7.012, 7.893], [3.243, 4.499, 0.934], [4.266, 2.434, 9.065], [5.419, 5.273, 10.013]], "O": [[8.521, 6.025, 8.396], [2.305, 5.742, 1.85], [3.596, 0.443, 2.219], [8.154, 2.128, 8.413], [8.829, 9.279, 2.655], [8.936, 1.631, 2.806], [1.835, 10.192, 5.665], [0.454, 1.637, 7.682], [9.31, 4.001, 9.724], [9.13, 9.395, 6.415], [4.682, 8.596, 8.683], [4.688, 1.908, 4.03], [1.04, 4.697, 7.522], [1.921, 9.127, 7.957], [0.003, 8.657, 4.319], [5.193, 8.519, 1.428], [10.381, 7.49, 7.921], [3.041, 6.33, 8.386], [7.043, 5.084, 0.175], [7.421, 2.789, 4.676], [3.451, 3.258, 2.246], [0.839, 0.292, 2.467], [6.369, 7.95, 6.982], [9.782, 9.945, 8.68], [2.074, 1.862, 4.261], [1.187, 6.66, 5.917], [9.172, 4.733, 1.847], [2.378, 8.668, 3.156], [1.997, 0.329, 10.12], [4.067, 0.929, 6.227], [2.067, 4.636, 4.373], [6.538, 0.34, 2.651], [3.969, 3.77, 5.653], [9.637, 1.146, 5.143], [7.178, 5.874, 4.218], [4.699, 9.162, 5.176], [8.558, 0.171, 0.4], [8.803, 6.981, 6.01], [6.131, 3.671, 2.53], [0.361, 8.808, 0.686], [4.115, 1.637, 0.261], [6.623, 4.426, 6.386], [8.048, 7.996, 10.034], [10.427, 7.005, 2.511], [4.22, 6.605, 6.208], [7.752, 7.035, 1.938], [9.725, 5.202, 4.53], [0.084, 1.829, 0.175], [1.89, 3.567, 0.182], [6.044, 10.386, 0.08], [9.033, 4.118, 6.795], [4.246, 0.521, 8.555], [4.636, 5.842, 1.014], [7.264, 10.123, 8.192], [2.699, 2.603, 8.245], [5.789, 5.766, 8.449], [7.078, 2.356, 0.494], [5.708, 2.69, 8.024], [6.825, 0.68, 5.908], [2.884, 8.151, 0.266], [0.593, 3.016, 2.481], [0.439, 6.121, 10.157], [4.841, 6.56, 3.428], [4.322, 3.964, 9.995], [7.223, 8.626, 4.361]], "Ti": [[8.032, 4.37, 5.154], [9.987, 5.828, 6.838], [7.36, 0.938, 9.738], [0.261, 1.556, 3.657], [0.017, 10.325, 10.278]], "Zr": [[7.514, 4.185, 8.286], [5.458, 9.939, 7.112], [9.01, 2.845, 1.179], [9.061, 0.842, 7.129], [8.847, 7.367, 3.859], [3.527, 7.441, 2.092], [4.071, 9.807, 10.331], [0.65, 8.612, 6.21], [2.363, 0.668, 7.513], [7.261, 9.038, 1.298], [1.625, 7.44, 9.281], [8.958, 6.113, 0.17], [6.324, 5.554, 2.294], [7.903, 0.23, 4.081], [5.644, 2.577, 5.887], [2.117, 1.722, 1.251], [0.629, 5.111, 2.935], [8.293, 8.175, 7.949], [2.664, 5.283, 6.327], [5.35, 1.88, 1.976], [5.762, 7.389, 5.046], [3.371, 0.089, 4.279], [0.759, 3.28, 8.969]]}}, "structure_relaxed_by_dft": {"cubic_cell_side_angstrom": 10.439, "positions_angstrom": {"Al": [[3.23, 3.217, 4.071], [0.542, 8.838, 2.559], [4.706, 7.012, 7.891], [3.242, 4.503, 0.938], [4.266, 2.44, 9.062], [5.414, 5.272, 10.011]], "O": [[8.534, 6.027, 8.412], [2.307, 5.742, 1.862], [3.606, 0.435, 2.204], [8.151, 2.125, 8.422], [8.844, 9.273, 2.647], [8.938, 1.621, 2.801], [1.838, 10.197, 5.659], [0.45, 1.642, 7.679], [9.306, 3.996, 9.745], [9.124, 9.383, 6.418], [4.667, 8.6, 8.671], [4.693, 1.911, 4.023], [1.026, 4.7, 7.518], [1.92, 9.134, 7.955], [10.435, 8.647, 4.321], [5.194, 8.512, 1.432], [10.379, 7.5, 7.908], [3.042, 6.332, 8.389], [7.042, 5.079, 0.17], [7.436, 2.797, 4.684], [3.461, 3.258, 2.242], [0.831, 0.292, 2.448], [6.363, 7.944, 6.988], [9.768, 9.947, 8.679], [2.079, 1.853, 4.217], [1.195, 6.66, 5.912], [9.153, 4.74, 1.864], [2.366, 8.676, 3.157], [1.997, 0.336, 10.122], [4.072, 0.931, 6.219], [2.063, 4.618, 4.376], [6.542, 0.337, 2.656], [3.976, 3.767, 5.644], [9.642, 1.127, 5.138], [7.178, 5.876, 4.213], [4.7, 9.152, 5.167], [8.557, 0.175, 0.401], [8.78, 6.952, 6.015], [6.148, 3.661, 2.527], [0.368, 8.806, 0.673], [4.111, 1.644, 0.255], [6.618, 4.437, 6.387], [8.051, 7.999, 10.037], [10.415, 7.006, 2.496], [4.221, 6.596, 6.209], [7.744, 7.039, 1.939], [9.728, 5.203, 4.534], [0.084, 1.831, 0.176], [1.888, 3.572, 0.19], [6.04, 10.384, 0.083], [9.029, 4.118, 6.806], [4.239, 0.531, 8.553], [4.635, 5.837, 1.019], [7.256, 10.12, 8.196], [2.698, 2.616, 8.237], [5.799, 5.766, 8.448], [7.067, 2.347, 0.491], [5.708, 2.693, 8.024], [6.832, 0.68, 5.91], [2.886, 8.15, 0.271], [0.579, 3.018, 2.474], [0.447, 6.121, 10.155], [4.837, 6.553, 3.434], [4.315, 3.971, 9.988], [7.227, 8.622, 4.358]], "Ti": [[8.033, 4.383, 5.17], [9.986, 5.835, 6.84], [7.356, 0.933, 9.732], [0.252, 1.554, 3.648], [0.016, 10.331, 10.275]], "Zr": [[7.51, 4.189, 8.294], [5.454, 9.935, 7.113], [8.996, 2.853, 1.179], [9.05, 0.841, 7.124], [8.839, 7.36, 3.851], [3.524, 7.439, 2.101], [4.067, 9.81, 10.335], [0.659, 8.618, 6.201], [2.361, 0.674, 7.509], [7.251, 9.034, 1.295], [1.623, 7.451, 9.285], [8.96, 6.116, 0.182], [6.329, 5.546, 2.292], [7.909, 0.221, 4.084], [5.651, 2.575, 5.88], [2.123, 1.719, 1.259], [0.627, 5.106, 2.938], [8.288, 8.169, 7.955], [2.664, 5.27, 6.329], [5.355, 1.876, 1.963], [5.764, 7.376, 5.048], [3.377, 0.076, 4.276], [0.765, 3.283, 8.972]]}}, "run_times": ["melt and quench on the learned potential PET-MAD-S 1.6 (with VASP's single points, to correct its pressure), 6 runs (99 to 102 atoms): 4,837 to 8,271 s each on 4 vCPUs (AMD EPYC, Intel Xeon).", "r²SCAN+rVV10 relaxation in VASP, 6 runs (99 to 102 atoms): 318 to 949 s each on 16 vCPUs (AMD EPYC, Intel Xeon).", "r²SCAN response to a field in VASP, 4 runs (99 to 102 atoms): 940 to 2,037 s each on 16 vCPUs (AMD EPYC, Intel Xeon).", "r²SCAN+rVV10 force constants in VASP, 4 runs (99 to 102 atoms): 531 to 1,302 s each on 16 vCPUs (AMD EPYC, Intel Xeon).", "r²SCAN+rVV10 elastic constants in VASP, 6 runs (99 to 102 atoms): 702 to 1,205 s each on 16 vCPUs (AMD EPYC, Intel Xeon).", "HSE06 levels in VASP, 4 runs (99 to 102 atoms): 188 to 298 s each on 16 vCPUs (AMD EPYC, Intel Xeon).", "r²SCAN optical spectrum in VASP, 4 runs (99 to 102 atoms): 919 to 1,029 s each on 16 vCPUs (AMD EPYC)."]}